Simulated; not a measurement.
{"formula": "Bi3PS3", "space_group": "P2_1/m", "property": "band gap under pressure", "method": {"name": "r²SCAN+rVV10, from cells of slightly less and more volume with the shape and atoms relaxed, at 0 K", "program": "dft", "known_error": "In our tests of r²SCAN on nine mostly stiff crystals without moments, the gap's dE/d ln V was on average 1.0 eV from the measured one and its dE/dP 7 meV per GPa, though a soft crystal's error per GPa can be many times that."}, "notes": ["Its molecules, chains or layers are only weakly bound to one another, so the modulus, and any slope per GPa, is rough.", "The remaining notes are on the crystal's structure and ground state.", "Without spin–orbit coupling, the gap in r²SCAN+rVV10 of a compound of Pb, Bi or Po can be far wider than the real one, as it is in PbTe and Bi₂Te₃.", "With spin–orbit coupling a gap in r²SCAN+rVV10 is usually too narrow, so it needn't be nearer the real one than the gap without."], "caution": "Some of these results are doubtful; see the notes after them.", "structure": {"cell": {"a": 8.073, "b": 4.076, "c": 11.437, "beta": 99.78}, "sites": [["Bi", "2e", 0.0944, 0.25, 0.3549], ["Bi", "2e", 0.2275, 0.25, 0.8982], ["Bi", "2e", 0.5968, 0.25, 0.3552], ["P", "2e", 0.1687, 0.25, 0.6498], ["S", "2e", 0.0255, 0.25, 0.1279], ["S", "2e", 0.5409, 0.25, 0.124], ["S", "2e", 0.6688, 0.25, 0.6258]], "relaxed_in": "r²SCAN+rVV10", "starting_structure": "a calculated one from the Alexandria database"}, "values": {"gap_slope_with_pressure_meV_per_GPa": -156, "gap_slope_with_log_volume_eV": 4.75, "least_direct_gap_slope_with_log_volume_eV": 4.66, "hydrostatic_bulk_modulus_GPa": 30.5}, "ground_state": {"method": "r²SCAN+rVV10", "program": "dft", "energy_above_hull_meV_per_atom": 71, "band_gap_eV": 0.66, "band_gap_with_spin_orbit_eV": 0.0, "magnetic_order": "none"}, "notes_on_the_results": {"notes": ["With 2% less and more volume (steps of 0.02 in ln V), and the shape and atoms relaxed, the pressure changes by +0.68 and −0.55 GPa, which is a bulk modulus of 30.5 GPa. Each 1% of volume changes a by 0.50%, b by 0.09% and c by 0.40%, and the angles too.", "The r²SCAN+rVV10 gap changes by −100 meV when squeezed and by +90 meV when stretched, so dE/d ln V is 4.75 eV and dE/dP is −155.8 meV per GPa.", "The least direct gap changes by −97 meV when squeezed and by +90 meV when stretched, so its dE/d ln V is 4.66 eV and its dE/dP is −152.7 meV per GPa.", "Its elastic constants didn't settle whether the structure is mechanically stable, and these results are for it with its symmetry kept.", "Spin–orbit coupling closes the gap in r²SCAN+rVV10, so these values, which leave it out, may be far off.", "The remaining notes are on the crystal's structure and ground state.", "The crystal's relaxation moved far from the starting structure."]}, "run_times": {"this_property": ["r²SCAN+rVV10 relaxation in a fixed cell, 9 runs (14 atoms, 100 k-points): from 21 s (5 steps) to 43 s (7 steps) on 16 vCPUs (AMD EPYC), summing to 4.0 min.", "r²SCAN+rVV10 single point with band energies, 3 runs (14 atoms, 60 k-points): from 8 s to 10 s (both of those: bands at 34 k-points) on 16 vCPUs, summing to 27 s.", "Together these used 71 vCPU-minutes."]}}